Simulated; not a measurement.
{"formula": "Ca2GeO4", "space_group": "I4/mmm", "property": "quasiparticle band gap", "method": {"name": "G₀W₀ from r²SCAN, without phonons or spin–orbit coupling, but for the values that name the coupling", "program": "our DFT code", "known_error": "In our tests on 25 oxides such as SnO₂, CaO and LaAlO₃, G₀W₀ from r²SCAN missed 12 measured band gaps by 0.4 eV on average, either way, and lay 0.3 above 13 edges of absorption."}, "notes": ["For the gap with spin–orbit coupling, each band edge is moved as the coupling moves it in r²SCAN.", "Excitons absorb light below this gap: by some tens of meV in a covalent semiconductor, by up to several tenths of an eV in an oxide, and by 1 to 4 eV where molecular ions or separate groups, such as NO₂⁻ or VO₄³⁻, hold them.", "Our DFT code gives the quasiparticle levels, and our own scripts extrapolate them in plane waves and k-points and interpolate them onto a denser mesh of k-points.", "Coordinates of k are in the reciprocal axes of the conventional cell.", "The remaining notes are on the crystal's structure and ground state.", "A real form can lie above another if it is made at high pressure or temperature. DFT can also misrank two forms, as r²SCAN puts rutile above anatase, and hcp Co above bcc."], "values": {"band_gap_eV": 5.86, "gap_type": "indirect", "valence_top_at": "zone-boundary point k = (0.5, 0.5, 0)", "conduction_bottom_at": "Γ", "least_direct_gap_eV": 6.39, "least_direct_gap_at": "Γ", "numerical_error_eV": 0.06, "quasiparticle_weight_at_valence_top": 0.78, "quasiparticle_weight_at_conduction_bottom": 0.84, "gap_between_the_same_states_in_r²SCAN_eV": 4.02, "gap_between_the_same_states_with_bare_exchange_eV": 13.8, "band_gap_with_spin_orbit_eV": 5.86, "least_direct_gap_with_spin_orbit_eV": 6.38}, "structure": {"cell": {"a": 3.73, "c": 11.706}, "sites": [["Ca", "4e", 0, 0, 0.3543], ["Ge", "2a", 0, 0, 0], ["O", "4c", 0, 0.5, 0], ["O", "4e", 0, 0, 0.1614]], "relaxed_in": "r²SCAN", "starting_structure": "a calculated one from the Materials Project"}, "ground_state": {"method": "r²SCAN", "program": "our DFT code", "energy_above_hull_meV_per_atom": 99, "band_gap_eV": 4.03, "magnetic_order": "none"}, "repeats": [{"of": "G₀W₀", "report": ["VASP repeated G₀W₀ from r²SCAN on the ground state's structure, with its own PAW files, on 32 k-points. VASP also repeated the runs that extrapolate the basis, up to a cutoff of 165 eV in the screening, on a coarse mesh. The corrections for finer meshes and higher cutoffs are our DFT code's.", "Band gap by G₀W₀: 5.91 eV with VASP's runs in place of those of our DFT code, against 5.86 from our DFT code alone. The least direct gap is 6.44 eV, against 6.39.", "G₀W₀ was repeated only on a coarser k-mesh and with the smaller bases, with no estimate of the repeat's own error. The corrections for finer meshes and for the largest basis are our DFT code's in both results, and are unchecked."]}, {"of": "G₀W₀ with spin–orbit coupling", "report": ["VASP repeated G₀W₀ from r²SCAN on the ground state's structure, with its own PAW files, on 32 k-points. VASP also repeated the runs that extrapolate the basis, up to a cutoff of 165 eV in the screening, on a coarse mesh. The corrections for finer meshes and higher cutoffs are our DFT code's. So is the effect of spin–orbit coupling.", "Band gap in G₀W₀, with spin–orbit coupling: 5.91 eV with VASP's runs in place of those of our DFT code, against 5.86 from our DFT code alone. The least direct gap is 6.43 eV, against 6.38.", "G₀W₀ was repeated only on a coarser k-mesh and with the smaller bases, with no estimate of the repeat's own error. The corrections for finer meshes and for the largest basis are our DFT code's in both results, and are unchecked."]}], "notes_on_the_results": {"notes": ["On 75 k-points, with the screening and the empty bands cut off at 100 eV, G₀W₀'s gap is an unconverged 5.71 eV. Extrapolating the mesh, from 32 and 75 points, changes that by −0.01 eV. Extrapolating the basis, by runs with harder PAW files and cutoffs of up to 260 eV on a coarser mesh, and by a remainder that is fitted to higher cutoffs in small cells, changes it by +0.16 eV. The numerical error is about ±0.06 eV, mostly from the basis.", "Spin–orbit coupling changes r²SCAN's gap by under 0.02 eV.", "The remaining notes are on the crystal's structure and ground state.", "The crystal lies 99 meV per atom above another structure of this formula, a measured one (COD 2104154) in space group Pnma."]}, "run_times": {"this_property": ["Our DFT code, G₀W₀@r²SCAN quasiparticle energies with their ground state, 6 runs (7 atoms): from 6 s (16 k-points, 214 bands, 100 eV screening cutoff) to 33 s (16 k-points, 804 bands, 260 eV screening cutoff) on 4 vCPUs (AMD EPYC), summing to 90 s.", "Our DFT code, r²SCAN single point with band energies (7 atoms, 100 k-points, bands at 11 k-points): 5 s on 4 vCPUs (AMD EPYC).", "Our DFT code, r²SCAN+SOC single point with band energies (7 atoms, 100 k-points, with a search for the band edges over many further k-points): 8 s on 16 vCPUs (AMD EPYC).", "Together these used 8.5 vCPU-minutes."]}}